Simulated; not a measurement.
{"formula": "Y2ScTe4", "space_group": "C2/m", "property": "band gap", "method": {"name": "HSE06, without phonons or spin–orbit coupling", "program": "dft", "known_error": "We have no test on such magnets, and in our tests on 44 magnetic insulators of 3d metals HSE06 missed the measured gap by 0.7 eV on average."}, "notes": ["Whether the gap is direct is judged in the zone of the magnetic cell, which is twice as large as the crystal's primitive cell and folds its bands.", "Spin–orbit coupling, which is left out, may narrow or close this gap.", "In our tests on 257 tellurides, it took 0.2 eV off the gap in the median, and up to 0.6.", "HSE06 with spin–orbit coupling isn't set up here for magnets."], "caution": "The crystal's structure or ground state is in some doubt; see the notes after the results.", "structure": {"cell": {"a": 15.623, "b": 4.276, "c": 7.52, "beta": 118.29}, "sites": [["Y", "4i", 0.2581, 0, 0.2726], ["Sc", "2a", 0, 0, 0], ["Te", "4i", 0.1132, 0, 0.4401], ["Te", "4i", 0.3761, 0, 0.036]], "relaxed_in": "r²SCAN+rVV10", "starting_structure": "a calculated one from the Alexandria database"}, "values": {"band_gap_eV": 0.14, "gap_type": "indirect", "least_direct_gap_eV": 0.66, "band_gap_with_spin_orbit_eV": null, "sizes_of_the_largest_moments_within_atomic_spheres_μB": {"Sc": 0.43}}, "ground_state": {"method": "r²SCAN+rVV10", "program": "dft", "energy_above_hull_meV_per_atom": 23, "band_gap_eV": 0.0, "band_gap_with_spin_orbit_eV": 0.0, "magnetic_order": "antiferromagnetic"}, "notes_on_the_results": {"notes": ["The remaining notes are on the crystal's structure and ground state.", "DFT often gives a metal weak moments that the real one lacks, so this one's may not be real."]}, "run_times": {"this_property": ["HSE06 single point with band energies, 3 runs (14 atoms, 40 k-points, spin-polarised): from 1.8 min (bands at 8 k-points) to 1.8 min (bands at 9 k-points) on 32 vCPUs (AMD EPYC), summing to 5.4 min."]}}